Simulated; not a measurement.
{"formula": "Cs3BAs2", "space_group": "C2/c", "property": "Seebeck coefficient against doping and temperature", "of": {"carriers": "holes"}, "method": {"name": "Boltzmann equation at a constant relaxation time, on r²SCAN's bands with spin–orbit coupling and without rVV10", "program": "The DFT code and BoltzTraP2 26.3.1", "known_error": "In our only tests with gaps over 1 eV in r²SCAN, on three oxides and TiCoSb, whose gaps reach 2.2 eV, it fell short of all 14 measured coefficients, typically by a third. Our checks add no k-points between the lines that a note describes, so a value can occasionally be off by several times what they show, above all where many bands cross near an edge, as in a supercell."}, "notes": ["Each mass is that of one parabolic band with as many holes and the same conductivity or Seebeck coefficient.", "The values without an axis are for grains of all orientations side by side. In so low a symmetry the axes are the conductivity's principal ones, which are found anew at each doping and temperature.", "While one sign of carrier conducts, the coefficient depends on how the relaxation time changes with energy, and not on its length. The second set of values has scattering in proportion to the density of states, which in doped crystals missed measurements by more, nearly always falling short, and sometimes had the wrong sign.", "Doping only moves the Fermi level in the static crystal's bands, which is crude at 10²¹ per cm³. Phonon drag and polarons are left out, and whether the crystal can be so doped or so heated isn't calculated.", "The remaining notes are on the crystal's structure and ground state.", "The gap in r²SCAN+rVV10 is typically 20 to 30% too narrow, by our tests."], "caution": "Some of these results are doubtful; see the notes after them.", "structure": {"cell": {"a": 9.971, "b": 9.782, "c": 10.051, "beta": 110.31}, "sites": [["Cs", "4e", 0, 0.1546, 0.25], ["Cs", "8f", 0.2035, 0.4476, 0.9826], ["B", "4e", 0, 0.787, 0.25], ["As", "8f", 0.122, 0.2152, 0.645]], "relaxed_in": "r²SCAN+rVV10", "starting_structure": "a calculated one from the Materials Project"}, "values": {"net_doping_per_cm3": [1e+18, 1e+19, 1e+20, 1e+21], "seebeck_coefficient_microvolt_per_K": {"300 K": [692, 494, 297, 108], "600 K": [757, 558, 360, 164], "900 K": [794, 596, 398, 201]}, "seebeck_coefficient_with_scattering_by_density_of_states_microvolt_per_K": {"300 K": [628, 430, 236, 82], "600 K": [732, 533, 337, 152], "900 K": [779, 582, 384, 192]}, "seebeck_coefficient_by_axis_microvolt_per_K": {"best conducting": {"300 K": [697, 499, 302, 116], "600 K": [771, 573, 375, 182], "900 K": [812, 614, 416, 221]}, "second": {"300 K": [692, 493, 297, 109], "600 K": [750, 552, 353, 154], "900 K": [778, 580, 382, 182]}, "third": {"300 K": [684, 486, 289, 90], "600 K": [734, 535, 336, 134], "900 K": [765, 566, 368, 168]}}, "conductivity_over_relaxation_time_1e18_per_ohm_m_s": {"300 K": [0.0063, 0.063, 0.6, 4.4], "600 K": [0.0036, 0.036, 0.35, 3.0], "900 K": [0.0027, 0.027, 0.27, 2.4]}, "conductivity_over_relaxation_time_by_axis_1e18_per_ohm_m_s": {"best conducting": {"300 K": [0.0087, 0.086, 0.83, 6.3], "600 K": [0.0054, 0.053, 0.53, 4.6], "900 K": [0.0043, 0.043, 0.43, 4.0]}, "second": {"300 K": [0.0055, 0.055, 0.53, 3.8], "600 K": [0.0031, 0.031, 0.3, 2.5], "900 K": [0.0022, 0.022, 0.22, 1.9]}, "third": {"300 K": [0.0047, 0.046, 0.45, 3.1], "600 K": [0.0024, 0.023, 0.23, 1.8], "900 K": [0.0015, 0.015, 0.15, 1.3]}}, "undoped_seebeck_coefficient_microvolt_per_K": {"900 K": -1011}, "undoped_seebeck_coefficient_with_scattering_by_density_of_states_microvolt_per_K": {"900 K": -1100}, "undoped_seebeck_coefficient_by_axis_microvolt_per_K": {"best conducting": {"900 K": -1024}, "second": {"900 K": -1008}, "third": {"900 K": -974}}, "undoped_conductivity_over_relaxation_time_1e18_per_ohm_m_s": {"900 K": 7.9e-05}, "undoped_conductivity_over_relaxation_time_by_axis_1e18_per_ohm_m_s": {"best conducting": {"900 K": 0.00012}, "second": {"900 K": 7.7e-05}, "third": {"900 K": 3.8e-05}}, "undoped_carriers_of_each_sign_per_cm3": {"900 K": 2200000000000000.0}, "fermi_level_below_the_valence_band_top_eV": {"300 K": [-0.15, -0.09, -0.03, 0.04], "600 K": [-0.36, -0.25, -0.13, 0.01], "900 K": [-0.59, -0.41, -0.23, -0.04]}, "conductivity_mass_in_electron_masses": {"300 K": [4.5, 4.5, 4.7, 6.4], "600 K": [7.8, 7.8, 8.0, 9.4], "900 K": [10, 10, 11, 12]}, "seebeck_mass_in_electron_masses": {"300 K": [4.7, 4.7, 4.6, 3.9], "600 K": [3.8, 3.8, 3.8, 3.5], "900 K": [3.4, 3.4, 3.4, 3.2]}, "highest_power_factor_over_relaxation_time_1e10_W_per_m_K2_s": {"300 K": 7.2, "600 K": 8.4, "900 K": 9.7}, "doping_at_that_power_factor_per_cm3": {"300 K": 4e+20, "600 K": 7e+20, "900 K": 1e+21}, "seebeck_coefficient_at_that_power_factor_microvolt_per_K": {"300 K": 189, "600 K": 193, "900 K": 201}, "gap_of_these_bands_eV": 1.96}, "ground_state": {"method": "r²SCAN+rVV10", "program": "dft", "energy_above_hull_meV_per_atom": 0, "magnetic_order": "none"}, "notes_on_the_results": {"notes": ["The bands have a gap of 1.96 eV, against a gap of 1.99 eV without spin–orbit coupling.", "Within 0.3 eV of their top, the valence bands have maxima at a point near k = (0.5, 0, −0.52) (2 valleys), at a point near k = (0.02, 0.58, 0) (2 valleys, 0.02 eV lower), at a point near k = (0.47, 0, −0.44) (2 valleys, 0.13 eV lower) and at a point near k = (0.67, 0, −0.56) (2 valleys, 0.22 eV lower). Here k is in the reciprocal axes of the conventional cell. Valleys with a barrier of under 15 meV between them count as one. Where two bands cross, the interpolation can make the crossing look like a valley.", "The sums count the calculated bands' states within 1.2 eV of the band edges, with BoltzTraP2's limit on the Fermi function's argument (fd._FD_XMAX) set to 60. For the second set, our script finds the mean squared velocity at each energy in bins of 0.005 meV, on up to eight randomly shifted k-meshes.", "BoltzTraP2 interpolated the bands from 1,543 k-points that symmetry leaves distinct, and misses further points near the edges by about 1 meV. The crystal's lattice planes lie up to 9.4 Å apart, so each k-point near a band edge was put on a line of 16 across the zone, at right angles to those planes. As a check, the sums were repeated with lines of half as many, and with a Fourier series that is smoother from one line to the next, each time with other random shifts. That changes the given tables of Seebeck coefficients and conductivities by 3% or less, with a coefficient's size taken as at least 86 μV/K and at most 500.", "The undoped values hang on the gap, and the coefficient above all on the assumption that electrons and holes have the same relaxation time. At 900 K they hold only for a perfect crystal, since a real one's defects can outnumber so few carriers. At 300 and 600 K so few carriers cross the gap that they aren't given.", "The highest power factor is sought among the dopings of 10¹⁷ to 10²¹ per cm³ that give the coefficient the carriers' own sign, and leave the Fermi level within 0.5 eV of the gap. At 900 K it is still rising at one of those limits."]}, "run_times": {"this_property": ["r²SCAN single point, 2 runs (12 atoms): 9 s (24 k-points) and 23 s (96 k-points) on 4 vCPUs (AMD EPYC).", "r²SCAN single point with band energies, 2 runs (12 atoms, 24 k-points): 9 s (bands at 35 k-points) and 12 s (bands at 79 k-points) on 16 vCPUs (AMD EPYC).", "r²SCAN single point with band energies (12 atoms, 24 k-points, bands at 30 k-points): 18 s on 4 vCPUs (AMD EPYC).", "r²SCAN+SOC single point with band energies, 3 runs (12 atoms, 24 k-points): from 30 s (bands at 32 k-points) to 3.2 min (bands at 165 k-points) on 16 vCPUs (Intel Xeon), summing to 5.5 min.", "r²SCAN+SOC single point with band energies, 6 runs (12 atoms, 24 k-points): from 1.8 min (bands at 212 k-points) to 5.9 min (bands at 213 k-points) on 16 vCPUs (Intel Xeon), summing to 26 min.", "BoltzTraP2, band interpolation and Boltzmann transport, 3 runs (12 atoms, 10 bands): from 15 s (778 irreducible k-points) to 26 s (1,543 irreducible k-points) on 4 vCPUs (AMD EPYC), summing to 63 s.", "BoltzTraP2, band interpolation and search for valleys (12 atoms, 10 bands, 273 irreducible k-points): 2 s on 4 vCPUs (AMD EPYC).", "Together these used 8.7 vCPU-hours."]}}